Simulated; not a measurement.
{"material": "amorphous La₀.₇B₀.₃O₁.₀₉N₀.₂₇ on 4H-SiC", "family": "amorphous insulators on GaN and silicon carbide", "design": {"channel": "4H-SiC", "host": "La", "guest": "B", "share": 0.3, "nitrogen": 0.2}, "what": "band alignment of amorphous La₀.₇B₀.₃O₁.₀₉N₀.₂₇ on 4H-SiC(0001)", "method": "The line-up is the mean of 10 stacks in r²SCAN, and the insulator's edges are the median of 6 vibrating cells in dielectric-dependent PBE0. All were quenched with the learned potential PET-MAD. The channel's edges are HSE06's, with spin–orbit coupling. The code is our DFT code, but for the channel's lattice and spin–orbit shift and the permittivity, which are VASP's. The interfaces are abrupt, with no interlayer. A stack has a gap if r²SCAN gives it over 0.3 eV at its one k-point. The others are averaged in, and the barriers are unsound if they are the majority. The optical permittivity is from r²SCAN in VASP.", "check_against_measurements": {"summary": "Barriers for holes were compared with 18 photoemission values from three groups, mostly of simple oxides on GaN. A change of insulator within one group's values was 0.63 eV off, against 1.03 eV for predicting no change, but among the metal oxides alone it was hardly better than predicting no change. Barriers for electrons failed the same check (1.6 eV off, no better than no change), and oxynitrides, the interface's own dipole and the other properties are unchecked.", "properties": {"barrier for holes": {"bar": "missed, with an error in a change of 0.63 eV, where 0.5 was allowed and predicting no change gives 1.03", "least_change_taken_as_resolved": "0.65 eV"}}, "failed": {"barrier for electrons": "an error in a change of 1.63 eV, against a bar of 0.50 and 1.60 for predicting no change"}}, "known_limit": "Against 12 measured cases on GaN and SiC, ten of this method's conduction edges were within about 0.8 eV, as often high as low. MgO's was about 3 eV too low, and that of an oxide of Al and Ti 1.5 eV too high. So a change in the barrier for electrons between insulators was no better than predicting none.", "caveats": ["By our own rule, a cell is partly crystallised if its cations' strongest Bragg peak is over half a perfect crystal's. Glassy ones have 0.15 to 0.4 of it, and some lie between.", "The hybrid's gaps of these glasses can miss those of real films by about 2 eV either way. Silica's is 9.9 eV against a measured 8.9 (Afanas'ev and Stesmans, 2000), and MgO's barriers on GaN are 2.3 eV for holes and 0.1 for electrons, against a measured 1.2 and 2.8 (Supardan and colleagues, 2019)."], "percent_of_stacks_with_a_gap": 100.0, "channel_gap_ev": 3.137, "values": {"electron_barrier_ev": 0.29, "hole_barrier_ev": 0.976, "insulator_gap_ev": 4.403, "density_g_cm3": 5.393, "optical_permittivity": 4.096}, "standard_errors_of_sampling": {"electron_barrier_ev": 0.222, "hole_barrier_ev": 0.202, "insulator_gap_ev": 0.165, "density_g_cm3": 0.057, "optical_permittivity": 0.043}, "partly_crystallised_but_counted_with_the_rest": {"stacks": "0 of 10", "cells_of_the_glass": "0 of 6"}, "definitions": "The barrier for holes is the channel's valence edge less the insulator's, and that for electrons is the insulator's conduction edge less the channel's. By our own rule, the glass's valence edge passes over one filled level for every 20 anions, which in oxides usually puts it 0.2 to 0.7 eV under the highest, and with nitrogen can put it further. Its conduction edge passes over up to as many empty levels that are spread over fewer than ten atoms.", "run_times": ["r²SCAN and HSE06 on the channel's crystal in our DFT code (8 atoms): 8 s on 16 vCPUs (Intel Xeon).", "melt, quench and vibrations of the glass with PET-MAD, 6 runs (104 atoms): 1,012 to 1,452 s each on 4 vCPUs (Intel Xeon).", "r²SCAN relaxation of the glass in our DFT code, 6 runs (104 atoms): 184 to 1,135 s each on 16 vCPUs (AMD EPYC, Intel Xeon).", "levels of the glass in our DFT code, once with HSE06 and twice with dielectric-dependent PBE0, 6 runs (104 atoms): 271 to 829 s each on 16 vCPUs (AMD EPYC, Intel Xeon).", "melt and quench of the insulator on the channel with PET-MAD, 10 runs (274 atoms): 1,111 to 4,411 s each on 16 vCPUs (AMD EPYC).", "r²SCAN relaxation of the stack in our DFT code, 10 runs (370 atoms): 212 to 639 s each on 16 vCPUs (AMD EPYC, Intel Xeon)."]}